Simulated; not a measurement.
{"formula": "MnP2O7", "space_group": "P2_1/c", "property": "Bader charges", "method": {"name": "r²SCAN+U (U = 1.7 eV on Mn), with Bader's analysis of the density", "program": "our DFT code", "known_error": "In our tests on over 100 crystals, our DFT code's and VASP's mean charges of an element differed by 0.01 e in the median, and by about 0.3 e at most, in perchlorates, where our DFT code's match a calculation with all the electrons."}, "notes": ["Sites are numbered by element in the order of the structure's list, and are given only where an element's atoms differ by 0.05 e or more.", "A Bader charge is not an oxidation state: in a salt it's usually smaller, and in an alloy it also counts how the atoms share the space.", "Our own script averages the atoms' charges, and gives any maximum of the density on a bond between two like atoms of a non-metal or metalloid to those atoms.", "The remaining notes are on the crystal's structure and ground state.", "In our tests on oxides, the gap in r²SCAN with a U missed measured ones by 0.5 eV on average, and was about as often too wide as too narrow.", "r²SCAN+U can choose the wrong magnetic order, or give one to a crystal that really has none."], "values": {"mean_charges_e": {"Mn": 2.17, "P": 3.9, "O": -1.42}, "charges_of_unlike_sites_e": {"O1": -1.38, "O2": -1.38, "O3": -1.38, "O4": -1.41, "O5": -1.58, "O6": -1.41, "O7": -1.43}, "mean_basin_volumes_Å3": {"Mn": 6.5, "P": 2.8, "O": 14.5}}, "structure": {"cell": {"a": 4.801, "b": 12.35, "c": 9.007, "beta": 120.79}, "sites": [["Mn", "4e", 0.1236, 0.1491, 0.3416], ["P", "4e", 0.2767, 0.6953, 0.5607], ["P", "4e", 0.3883, 0.0186, 0.6967], ["O", "4e", 0.0218, 0.1878, 0.1184], ["O", "4e", 0.1708, 0.533, 0.2554], ["O", "4e", 0.2066, 0.7391, 0.1808], ["O", "4e", 0.2105, 0.1076, 0.5643], ["O", "4e", 0.3326, 0.5737, 0.6325], ["O", "4e", 0.4153, 0.2307, 0.9336], ["O", "4e", 0.4631, 0.0629, 0.3666]], "relaxed_in": "r²SCAN+U (U = 1.7 eV on Mn)", "starting_structure": "a calculated one from the Materials Project"}, "ground_state": {"method": "r²SCAN+U", "program": "our DFT code", "energy_above_hull_meV_per_atom": 0, "magnetic_order": "antiferromagnetic"}, "run_times": {"this_property": ["Our DFT code, r²SCAN+U single point with Bader charges (80 atoms, 48 k-points, spin-polarised): 3.4 min on 16 vCPUs (AMD EPYC)."]}}